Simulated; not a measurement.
{"formula": "MgMnGa2", "space_group": "P4/mmm", "property": "electric field gradients and quadrupole couplings", "method": {"name": "r²SCAN", "program": "dft", "known_error": "In our tests on 74 crystals, none a known magnet or with a U, 83 quadrupole couplings lay typically 10% from the measured ones, but small ones can be far off, and in four salts with nearly degenerate d orbitals Fe's Mössbauer splittings were mostly 1.6 to 3 times too large."}, "notes": ["The gradients are for atoms at rest. Vzz is the tensor's principal value of largest size. A coupling is the size of eQVzz/h, for the isotope's tabulated quadrupole moment Q (Stone, IAEA, INDC(NDS)-0833, 2021).", "The gradients are those of the magnetic state, whose order, uneven filling of the orbitals or slight distortion can give a site a gradient or an asymmetry that the structure's symmetry forbids. Where it makes a site's atoms differ, the largest is given. An NQR line leaves out the hyperfine field of that order, which would split it.", "The remaining notes are on the crystal's structure and ground state.", "r²SCAN can give a metal moments that are too large, or that the real one lacks, and can choose the wrong order."], "caution": "Some of these results are doubtful; see the notes after them.", "values": {"sites": {"Mg": {"Vzz_1e21_V_per_m2": 0.03}, "Mn": {"Vzz_1e21_V_per_m2": 3.9, "asymmetry": 0.0, "isotope": "55Mn", "quadrupole_coupling_size_MHz": 31.1, "highest_NQR_line_MHz": 9.34}, "Ga": {"Vzz_1e21_V_per_m2": -4.64, "asymmetry": 0.0, "Vzz_axis": "along c", "isotope": "69Ga", "quadrupole_coupling_size_MHz": 19.2, "highest_NQR_line_MHz": 9.59}}}, "structure": {"cell": {"a": 2.881, "c": 7.814}, "sites": [["Mg", "1a", 0, 0, 0], ["Mn", "1b", 0, 0, 0.5], ["Ga", "2h", 0.5, 0.5, 0.2716]], "relaxed_in": "r²SCAN", "starting_structure": "a calculated one from the Alexandria database"}, "ground_state": {"method": "r²SCAN", "program": "dft", "energy_above_hull_meV_per_atom": 66, "magnetic_order": "antiferromagnetic", "kind_of_order_is_decided_in_this_method": false}, "notes_on_the_results": {"notes": ["By Löwdin's projections, Ga's p orbital along the axis of Vzz holds 1.10 electrons, and the two across it 0.82 each on average. These counts move charge from anions to cations, so they compare only between sites with like neighbours, and to about 0.03 electron. In our tests such counts followed large changes of a gradient, but not always those of about 10%.", "At Mg and Mn, a coarser mesh of k-points may change the gradient by up to a quarter, or by 0.04 × 10²¹ V/m² where it is small.", "At Mg the asymmetry comes out as 0.00, and 25Mg's coupling and highest NQR line as 0.168 and 0.05 MHz. Only Vzz is given as a value, and it shows only that the gradient is near zero, since in a metal so small a one may be mostly the k-mesh's noise.", "The remaining notes are on the crystal's structure and ground state.", "The magnetic order is undecided, since the lowest states are too close to rank with confidence."]}, "run_times": {"this_property": ["r²SCAN single point with electric field gradients, 2 runs (8 atoms, spin-polarised): 14 s (1,452 k-points) and 39 s (3,136 k-points) on 16 vCPUs (AMD EPYC).", "r²SCAN single point (8 atoms, 1,536 k-points, spin-polarised): 20 s on 16 vCPUs (AMD EPYC).", "Together these used 19 vCPU-minutes."]}}